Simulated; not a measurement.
{"formula": "Ca2Au5Al3", "space_group": "Cmc2_1", "property": "relaxed structure and formation energy", "method": {"name": "r²SCAN", "program": "our DFT code", "known_error": "On alloys and other crystals with few anions or none in our tests, it missed measured formation enthalpies by 0.05 eV per atom and volumes by 1.5% on average. Its competing phases and elements may have used any of our builds. Put on one zero, their energies agreed within 0.13 meV per atom in nine of ten, but about one magnetic run in fifty ended in another state."}, "notes": ["The values with spin–orbit coupling rest on a further run, with no atom moved. All the others leave it out. In our tests on six compounds, our DFT code and VASP differed by 0.01 eV per atom on average in the coupling's effect on the formation energy.", "The hull is built from a list of measured and predicted phases of these elements, in the same method. Most of those were relaxed by a learned potential and then loosely by DFT, which in a few left the potential's cell as it was.", "In our tests the cohesive energies of 22 transition metals missed by 0.4 eV per atom on average, and a compound carries its elements' errors in proportion.", "The states at the Fermi level are averaged over about 0.1 eV.", "A label such as Ca1 counts that element's sites, in the structure's order.", "The formation energy is relative to fcc Ca, fcc Au and fcc Al.", "Our list of phases has no other structure of this formula, so none was compared."], "values": {"formation_energy_eV_per_atom": -0.613, "energy_above_hull_meV_per_atom": 84, "cohesive_energy_eV_per_atom": 3.82, "band_gap_eV": 0.0, "states_at_fermi_level_per_eV_per_atom": 0.35, "unenhanced_sommerfeld_coefficient_mJ_per_K2_per_mol_of_atoms": 0.83, "density_g_per_cm3": 9.72, "volume_Å3_per_atom": 19.58, "magnetic_order": "none", "formation_energy_with_spin_orbit_eV_per_atom": -0.632, "band_gap_with_spin_orbit_eV": 0.0, "states_at_fermi_level_with_spin_orbit_per_eV_per_atom": 0.37, "dimensions_of_bonding": 3, "is_polar": true, "nearest_neighbours_Å": {"Au–Al": 2.56, "Ca–Au": 2.93}, "neighbours": {"Ca1": "8 Au at 2.93 to 3.34 Å, 6 Al at 3.14 to 3.38 Å and 2 Ca at 3.70 Å", "Ca2": "10 Au (9 at 3.06 to 3.24 and 1 at 3.68 Å) and 6 Al at 3.23 to 3.55 Å", "Au1": "3 Al (2 at 2.58 and 1 at 2.62 Å), 3 Au (1 at 2.91 and 2 at 3.04 Å) and 4 Ca (1 at 2.93, 2 at 3.06 and 1 at 3.34 Å)", "Au2": "3 Al (1 at 2.69 and 2 at 2.72 Å), 6 Au at 2.91 to 3.24 Å and 3 Ca (1 at 3.06 and 2 at 3.22 Å)", "Au3": "4 Al (1 at 2.56, 1 at 2.67 and 2 at 2.70 Å), 3 Au (1 at 2.99 and 2 at 3.03 Å) and 3 Ca (2 at 3.07 and 1 at 3.12 Å)", "Au4": "4 Al (1 at 2.61, 1 at 2.68 and 2 at 3.36 Å), 5 Au (1 at 2.85, 2 at 3.04 and 2 at 3.24 Å) and 3 Ca (1 at 3.24 and 2 at 3.28 Å)", "Au5": "4 Al (2 at 2.65 and 2 at 2.66 Å), 1 Au at 2.85 Å and 5 Ca (2 at 3.17, 2 at 3.22 and 1 at 3.68 Å)", "Al1": "6 Au (4 at 2.56 to 2.65 and 2 at 3.36 Å) and 4 Ca (1 at 3.16, 2 at 3.35 and 1 at 3.38 Å)", "Al2": "7 Au at 2.61 to 2.72 Å and 3 Ca (2 at 3.34 and 1 at 3.55 Å)", "Al3": "5 Au (2 at 2.58, 2 at 2.66 and 1 at 2.68 Å) and 5 Ca (2 at 3.14, 1 at 3.23 and 2 at 3.28 Å)"}, "shortest_distances_of_other_pairs_Å": {"Al–Al": 3.63}, "lowest_mixture_of_other_formulas": [{"formula": "Ca2Au6Al3", "space_group": "R-3c", "share_of_atoms": 0.55, "formation_energy_eV_per_atom": -0.683, "structure_is_from": "OQMD"}, {"formula": "CaAu2Al2", "space_group": "P4/nmm", "share_of_atoms": 0.25, "formation_energy_eV_per_atom": -0.689, "structure_is_by_analogy": true}, {"formula": "CaAu2Al", "space_group": "Pnma", "share_of_atoms": 0.2, "formation_energy_eV_per_atom": -0.745, "structure_is_from": "our own calculations"}], "energy_above_that_mixture_meV_per_atom": 84}, "structure": {"cell": {"a": 4.5, "b": 24.503, "c": 7.103}, "sites": [["Ca", "4a", 0, 0.0211, 0], ["Ca", "4a", 0, 0.3205, 0.0749], ["Au", "4a", 0, 0.1027, 0.6977], ["Au", "4a", 0, 0.2089, 0.882], ["Au", "4a", 0, 0.2117, 0.3035], ["Au", "4a", 0, 0.3817, 0.4797], ["Au", "4a", 0, 0.4491, 0.8067], ["Al", "4a", 0, 0.1076, 0.3291], ["Al", "4a", 0, 0.2804, 0.5946], ["Al", "4a", 0, 0.4486, 0.1812]], "relaxed_in": "r²SCAN", "before_relaxation": {"source": "a calculated one from the Alexandria database", "space_group": "Cmc2_1", "cell": {"a": 4.517, "b": 24.751, "c": 7.135}, "sites": [["Ca", "4a", 0, 0.0205, 0], ["Ca", "4a", 0, 0.3205, 0.0849], ["Au", "4a", 0, 0.1011, 0.6873], ["Au", "4a", 0, 0.2053, 0.8972], ["Au", "4a", 0, 0.2145, 0.3219], ["Au", "4a", 0, 0.3807, 0.4879], ["Au", "4a", 0, 0.4491, 0.8109], ["Al", "4a", 0, 0.1108, 0.312], ["Al", "4a", 0, 0.2809, 0.615], ["Al", "4a", 0, 0.4492, 0.1893]]}}, "notes_on_the_results": {"notes": ["DFT reaches this structure both by itself and after a learned potential has taken the relaxation's first steps. No distortion of lower symmetry was looked for, except any that an order of spins or orbitals brings, so the crystal may be unstable against one.", "No lower state came from starting with parallel spins."]}, "run_times": {"relaxation_and_ground_state": ["The learned potential PET-MAD, first guess at the structure, which DFT may not use (20 atoms): 13 s on 4 vCPUs (AMD EPYC).", "Our DFT code, r²SCAN single point, 2 runs (20 atoms, spin-polarised): 53 s (20 k-points) and 71 s (36 k-points) on 4 vCPUs (Intel Xeon).", "Our DFT code, r²SCAN single point, 4 runs (20 atoms): from 21 s (135 k-points, light settings) to 46 s (135 k-points, spin-polarised, light settings) on 16 vCPUs (Intel Xeon), summing to 2.4 min.", "Our DFT code, r²SCAN relaxation, 2 runs (20 atoms): 24 s (40 k-points, 5 steps) and 70 s (120 k-points, 6 steps) on 16 vCPUs (Intel Xeon).", "Our DFT code, r²SCAN single point with band energies (20 atoms, 120 k-points, bands at 123 k-points): 64 s on 16 vCPUs (Intel Xeon).", "Our DFT code, r²SCAN single point with density of states (20 atoms, 80 k-points, 640-point k-mesh for the density of states): 64 s on 16 vCPUs (Intel Xeon).", "Our DFT code, r²SCAN+SOC single point with density of states (20 atoms, 80 k-points, 640-point k-mesh for the density of states): 6.5 min on 16 vCPUs (Intel Xeon).", "Together these used 3.5 vCPU-hours."]}}